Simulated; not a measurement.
{"formula": "Sn3W(PO4)6", "space_group": "R3", "property": "relaxed structure and formation energy", "method": {"name": "r²SCAN", "program": "dft", "known_error": "On oxides and halides in our tests, it missed measured formation enthalpies by 0.07 eV per atom and volumes by 1% on average. Its competing phases and elements may have used any of our builds. Put on one zero, their energies agreed within 0.13 meV per atom in nine of ten, but about one magnetic run in fifty ended in another state."}, "notes": ["A learned potential took the relaxation's first steps, and DFT finished it. No distortion of lower symmetry was looked for, except any that an order of spins or orbitals brings, so the crystal may be unstable against one.", "The values with spin–orbit coupling rest on a further run, with no atom moved. All the others leave it out.", "The hull is built from a list of measured and predicted phases of these elements, in the same method. Most of those were relaxed by a learned potential and then loosely by DFT, which in a few left the potential's cell as it was.", "In our tests the cohesive energies of 22 transition metals missed by 0.4 eV per atom on average, and a compound carries its elements' errors in proportion.", "A label such as Sn1 counts that element's sites, in the structure's order.", "Our list of phases has no other structure of this formula, so none was compared.", "The relaxed crystal is itself among the listed phases, one from the Materials Project.", "In a wide-gap oxide of Ti, V, Nb, Ta, Mo or W, the gap in r²SCAN is typically 0 to 15% below the measured edge of absorption, by our tests.", "With spin–orbit coupling a gap in r²SCAN is usually too narrow, so it needn't be nearer the real one than the gap without."], "structure": {"cell": {"a": 8.501, "c": 22.473}, "sites": [["Sn", "3a", 0, 0, 0], ["Sn", "3a", 0, 0, 0.2136], ["Sn", "3a", 0, 0, 0.5054], ["W", "3a", 0, 0, 0.7152], ["P", "9b", 0.0466, 0.3797, 0.2737], ["P", "9b", 0.0533, 0.6702, 0.7756], ["O", "9b", 0.0072, 0.8092, 0.0507], ["O", "9b", 0.026, 0.2052, 0.9491], ["O", "9b", 0.0723, 0.2211, 0.5568], ["O", "9b", 0.0873, 0.2262, 0.2645], ["O", "9b", 0.1528, 0.4825, 0.3319], ["O", "9b", 0.1555, 0.6709, 0.4309], ["O", "9b", 0.1772, 0.7284, 0.1207], ["O", "9b", 0.1879, 0.7442, 0.8269]], "relaxed_in": "r²SCAN", "before_relaxation": {"source": "a calculated one from the Alexandria database", "space_group": "R3", "cell": {"a": 8.616, "c": 22.724}, "sites": [["Sn", "3a", 0, 0, 0], ["Sn", "3a", 0, 0, 0.2125], ["Sn", "3a", 0, 0, 0.5048], ["W", "3a", 0, 0, 0.7138], ["P", "9b", 0.0454, 0.3787, 0.2728], ["P", "9b", 0.0518, 0.669, 0.7747], ["O", "9b", 0.0111, 0.8104, 0.0502], ["O", "9b", 0.023, 0.2028, 0.9484], ["O", "9b", 0.0699, 0.2218, 0.5556], ["O", "9b", 0.0831, 0.2239, 0.2643], ["O", "9b", 0.1526, 0.4805, 0.3306], ["O", "9b", 0.1538, 0.6688, 0.4302], ["O", "9b", 0.1761, 0.7245, 0.1191], ["O", "9b", 0.1844, 0.741, 0.8263]]}}, "values": {"formation_energy_eV_per_atom": -2.242, "energy_above_hull_meV_per_atom": 5, "cohesive_energy_eV_per_atom": 5.37, "band_gap_eV": 3.15, "gap_is_direct": true, "least_direct_gap_eV": 3.15, "density_g_per_cm3": 3.93, "volume_Å3_per_atom": 13.79, "magnetic_order": "none", "formation_energy_with_spin_orbit_eV_per_atom": -2.238, "band_gap_with_spin_orbit_eV": 3.02, "least_direct_gap_with_spin_orbit_eV": 3.03, "dimensions_of_bonding": 3, "is_polar": true, "nearest_neighbours_Å": {"P–O": 1.51, "W–O": 1.89, "Sn–O": 2.0}, "neighbours": {"Sn1 and Sn3": "6 O at 2.00 to 2.02 Å [SnO₆ octahedron, angles 84 to 94°]", "Sn2": "6 O (3 at 2.03 and 3 at 2.05 Å) [SnO₆ octahedron]", "W": "6 O (3 at 1.89 and 3 at 1.91 Å) [WO₆ octahedron]", "P1 and P2": "4 O at 1.51 to 1.58 Å", "O1, O2, O3, O4, O7 and O8": "1 P at 1.51 to 1.52 Å and 1 Sn at 2.00 to 2.05 Å (P–O–Sn 139 to 154°)", "O5 and O6": "1 P at 1.58 Å and 1 W at 1.89 to 1.91 Å (P–O–W 149 to 160°)"}, "lowest_mixture_of_other_formulas": [{"formula": "SnP2O7", "space_group": "P-1", "share_of_atoms": 0.882, "formation_energy_eV_per_atom": -2.238, "structure_is_from": "the Materials Project"}, {"formula": "WO3", "space_group": "Pbcn", "share_of_atoms": 0.118, "formation_energy_eV_per_atom": -2.313, "structure_is_from": "the Materials Project"}], "energy_above_that_mixture_meV_per_atom": 5}, "notes_on_the_results": {"notes": ["Through its 6 O, each Sn shares corners with 6 P. Through its 6 O, W shares corners with 6 P. Through its 4 O, each P shares corners with 3 Sn and 1 W.", "The formation energy is relative to grey Sn, bcc W, black P (measured enthalpies usually start from red P or else from white P, which lies higher) and O₂ molecules.", "No moments survive from a start with parallel spins.", "The band gap is direct, at a point near k = (0, 0, 0.44). The conduction bands are as low at the zone-boundary point k = (0, 0.5, 1), to within 0.01 eV. Here k is in the reciprocal axes of the conventional cell."]}, "run_times": {"relaxation_and_ground_state": ["The learned potential PET-MAD, first guess at the structure, which DFT may not use (34 atoms): 17 s on 4 vCPUs (AMD EPYC).", "r²SCAN single point, 2 runs (34 atoms): 13 s (25 k-points, spin-polarised) and 19 s (98 k-points) on 16 vCPUs (AMD EPYC).", "r²SCAN single point (34 atoms, 16 k-points): 13 s on 4 vCPUs (AMD EPYC).", "r²SCAN relaxation (34 atoms, 25 k-points, 8 steps): 21 s on 16 vCPUs (AMD EPYC).", "r²SCAN single point with band energies, 2 runs (34 atoms, 25 k-points): 22 s (bands at 33 k-points) and 25 s (bands at 44 k-points) on 16 vCPUs (AMD EPYC).", "r²SCAN+SOC single point with band energies, 2 runs (34 atoms, 16 k-points): 28 s (bands at 10 k-points) and 31 s (with a search for the band edges over many further k-points) on 16 vCPUs (AMD EPYC).", "Together these used 44 vCPU-minutes."]}}